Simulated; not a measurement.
{"formula": "Cu2MnSiSe4", "space_group": "Pmn2_1", "property": "relaxed structure and formation energy", "method": {"name": "r²SCAN", "program": "dft", "known_error": "On compounds other than oxides and halides in our tests, it missed measured formation enthalpies by 0.06 eV per atom and volumes by 1.6% on average. Its competing phases and elements may have used any of our builds. Put on one zero, their energies agreed within 0.13 meV per atom in nine of ten, but about one magnetic run in fifty ended in another state."}, "notes": ["A learned potential took the relaxation's first steps, and DFT finished it. No distortion of lower symmetry was looked for, except any that an order of spins or orbitals brings, so the crystal may be unstable against one.", "The hull is built from a list of measured and predicted phases of these elements, in the same method. Most of those were relaxed by a learned potential and then loosely by DFT, which in a few left the potential's cell as it was.", "In our tests the cohesive energies of 22 transition metals missed by 0.4 eV per atom on average, and a compound carries its elements' errors in proportion.", "A label such as Se1 counts that element's sites, in the structure's order.", "Our list of phases has no other structure of this formula, so none was compared.", "Its gap is called direct or indirect in the zone of the magnetic cell, which is twice as large as the crystal's primitive cell and folds its bands.", "r²SCAN can choose the wrong magnetic order, or give one to a crystal that really has none."], "caution": "Some of these results are doubtful; see the notes after them.", "values": {"formation_energy_eV_per_atom": -0.512, "energy_above_hull_meV_per_atom": 3, "cohesive_energy_eV_per_atom": 3.74, "band_gap_eV": 1.29, "gap_is_direct": true, "least_direct_gap_eV": 1.29, "density_g_per_cm3": 5.03, "volume_Å3_per_atom": 21.69, "magnetic_order": "antiferromagnetic", "kind_of_order_is_decided_in_this_method": true, "net_moment_μB_per_formula_unit": 0.0, "dimensions_of_bonding": 3, "is_polar": true, "nearest_neighbours_Å": {"Si–Se": 2.29, "Cu–Se": 2.4, "Mn–Se": 2.52}, "neighbours": {"Cu": "4 Se (2 at 2.40, 1 at 2.41 and 1 at 2.44 Å) [CuSe₄ tetrahedron, angles 104 to 113°]", "Mn": "4 Se (1 at 2.52, 1 at 2.55 and 2 at 2.57 Å) [MnSe₄ tetrahedron]", "Si": "4 Se (1 at 2.29 and 3 at 2.30 Å) [SiSe₄ tetrahedron]", "Se1": "1 Si at 2.30 Å, 2 Cu at 2.40 Å and 1 Mn at 2.52 Å", "Se2": "1 Si at 2.29 Å, 2 Cu at 2.41 Å and 1 Mn at 2.55 Å", "Se3": "1 Si at 2.30 Å, 2 Cu at 2.40 and 2.44 Å and 1 Mn at 2.57 Å"}, "shortest_distances_of_other_pairs_Å": {"Cu–Mn": 3.79, "Cu–Si": 3.89, "Cu–Cu": 3.92, "Mn–Si": 3.93}, "lowest_mixture_of_other_formulas": [{"formula": "Cu3SiSe4", "space_group": "I-42m", "share_of_atoms": 0.571, "formation_energy_eV_per_atom": -0.36, "structure_is_from": "OQMD"}, {"formula": "MnSe", "space_group": "F-43m", "share_of_atoms": 0.25, "formation_energy_eV_per_atom": -0.94, "structure_is_from": "the Materials Project"}, {"formula": "SiSe2", "space_group": "P2_1/c", "share_of_atoms": 0.134, "formation_energy_eV_per_atom": -0.526, "structure_is_by_analogy": true}, {"formula": "Cu4Si", "space_group": "P2_13", "share_of_atoms": 0.045, "formation_energy_eV_per_atom": -0.081, "structure_is_from": "our own calculations"}], "energy_above_that_mixture_meV_per_atom": 3}, "structure": {"cell": {"a": 7.906, "b": 6.755, "c": 6.498}, "sites": [["Cu", "4b", 0.2521, 0.1765, 0], ["Mn", "2a", 0, 0.6544, 0.0099], ["Si", "2a", 0, 0.3257, 0.5094], ["Se", "2a", 0, 0.3085, 0.1552], ["Se", "2a", 0, 0.6488, 0.6181], ["Se", "4b", 0.2343, 0.161, 0.6314]], "relaxed_in": "r²SCAN", "before_relaxation": {"source": "a calculated one from the Materials Project", "space_group": "Pmn2_1", "cell": {"a": 7.944, "b": 6.783, "c": 6.567}, "sites": [["Cu", "4b", 0.2438, 0.1759, 0], ["Mn", "2a", 0, 0.6512, 0.0051], ["Si", "2a", 0, 0.3266, 0.5167], ["Se", "2a", 0, 0.3142, 0.1623], ["Se", "2a", 0, 0.6525, 0.6197], ["Se", "4b", 0.2378, 0.1621, 0.6333]]}}, "notes_on_the_results": {"notes": ["Through its 4 Se, Cu shares corners with 4 Cu (Cu–Se–Cu 109 to 113°), 4 Mn and 4 Si. Through its 4 Se, Mn shares corners with 8 Cu and 4 Si. Through its 4 Se, Si shares corners with 8 Cu and 4 Mn.", "The formation energy is relative to fcc Cu, antiferromagnetic δ-Mn (lower in r²SCAN than its usual form), diamond Si and trigonal Se.", "The MnSe in the mixture lies 40 meV per atom below its usual form, which is in space group Fm-3m (COD 1541251).", "The SiSe₂ in the mixture lies 9 meV per atom below a measured form, which is in space group Ibam (COD 2107125).", "The relaxed crystal is itself among the listed phases, one from the Materials Project, and the Materials Project or the COD lists a sample in its space group.", "Without a U, the gap in r²SCAN of a compound with moments on an open d shell can be several times too narrow."]}, "run_times": {"relaxation_and_ground_state": ["r²SCAN single point, 5 runs (16 atoms, spin-polarised): from 21 s (32 k-points, light settings) to 30 s (36 k-points) on 4 vCPUs (AMD EPYC), summing to 2.0 min.", "r²SCAN single point, 9 runs (spin-polarised): from 20 s (32 atoms, 16 k-points, light settings) to 53 s (32 atoms, 54 k-points) on 16 vCPUs, summing to 4.5 min.", "r²SCAN relaxation (16 atoms, 54 k-points, spin-polarised, 5 steps): 20 s on 16 vCPUs (AMD EPYC).", "r²SCAN single point with band energies, 2 runs (32 atoms, 54 k-points, spin-polarised): 67 s (bands at 5 k-points) and 1.8 min (bands at 44 k-points) on 16 vCPUs (AMD EPYC).", "Together these used 2.2 vCPU-hours."]}}